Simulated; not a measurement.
{"formula": "VPtSi", "space_group": "P6_3/mmc", "property": "magnetocrystalline anisotropy and orbital moments", "method": {"name": "r²SCAN with spin–orbit coupling, in the projected form, by second variation, summed by tetrahedra", "program": "dft", "known_error": "On 20 ferromagnetic metals in our tests, given their measured structures and orders, it had the measured easy direction for 16 and the anisotropy constant within a factor of two for 10, but another order can reverse its sign. r²SCAN has no unique form for spins that can tilt. On 60 random magnets with small cells, in the DFT code but with smearing, older PAW data and coarser k-meshes, the spin–orbit part in its multicollinear form, which we trust less, differed from the projected form's by a median of 21%, and had the other sign for 6. In the projected form, second variation came within 10% of self-consistent runs for 56 of the 58 of those that had both."}, "notes": ["With so heavy an element, second variation can be a third off a self-consistent result.", "The anisotropy is for 0 K, and includes the dipolar energy. We haven't tested the orbital moments against measurements.", "The remaining notes are on the crystal's structure and ground state.", "r²SCAN can give a metal moments that are too large, or that the real one lacks, and can choose the wrong order.", "r²SCAN's large moments on V made several metals' volumes over 5% too large in our tests."], "caution": "The crystal's structure or ground state is in some doubt; see the notes after the results.", "values": {"anisotropy_constant_MJ_per_m3": 6.71, "anisotropy_energy_meV_per_magnetic_atom": 1.8, "easy_axis": "c", "direction_is_clear_of_the_k_point_error": true, "orbital_moments_μB": {"spins along c": {"V": 0.017}, "spins along a": {"V": -0.013}}}, "structure": {"cell": {"a": 4.243, "c": 5.421}, "sites": [["V", "2a", 0, 0, 0], ["Pt", "2c", "1/3", "2/3", 0.25], ["Si", "2d", "1/3", "2/3", 0.75]], "relaxed_in": "r²SCAN", "starting_structure": "a calculated one from the Alexandria database"}, "ground_state": {"method": "r²SCAN", "program": "dft", "energy_above_hull_meV_per_atom": 92, "magnetic_order": "antiferromagnetic"}, "notes_on_the_results": {"notes": ["In the calculated order, spins are opposed in all of the V–V pairs at 2.71 Å. The real crystal's pattern can be another.", "Spin–orbit coupling is added to the collinear state by second variation. In r²SCAN the spin moments within atomic spheres are V ±1.99 μB.", "The easy axis is c. Spins at right angles to it, along a, cost 1.77 meV per magnetic atom more, so K = 6.71 MJ/m³, to within about 0.23 from the k-points and how they are summed.", "In meV per magnetic atom, the energy along a less that along c is made of +1.83 from spin–orbit coupling in second variation with smearing, −0.02 from removing the smearing and −0.04 from the dipolar fields between the atoms (without a sample's shape). Half the change in each element's spin–orbit energy is V −0.01, Pt +1.67, Si +0.01. That splits what two elements cause together equally between them, and would add up to the first part if second order were exact.", "Orbital moments are means over a site's atoms, projected on orthogonalised (Löwdin) atomic orbitals, in second variation, and positive where parallel to the atom's spin.", "The dipolar part is summed over the spin density of the run without spin–orbit coupling. It leaves out each atom's field on itself, taking an atom to be all the points that lie nearest to it.", "In its projected form, r²SCAN sees the spin density only along the direction that is being tested, so a tilt of the spins away from that direction has no exchange field.", "The finest k-mesh has 4,536 points. The directions' energies are summed on it by tetrahedra, which have no smearing but converge more slowly with the k-mesh. The density, the spin and orbital moments and the elements' shares have a Gaussian smearing of 0.1 eV. The PAW data and the cutoff, of 627 eV, are the defaults of the DFT code.", "The remaining notes are on the crystal's structure and ground state.", "The crystal lies 92 meV per atom above another structure of this formula, one built by analogy with a form of TaPtSi, in space group Pnma."]}, "run_times": {"this_property": ["r²SCAN single point (6 atoms, 567 k-points, spin-polarised): 17 s on 4 vCPUs (Intel Xeon).", "NumPy and SciPy, dipolar sum over the spin density: 3 s on 4 vCPUs (Intel Xeon).", "r²SCAN single point with force-theorem magnetic anisotropy, continued from the converged state (6 atoms, 567 k-points, 4,536-point k-mesh for the non-self-consistent bands, spin-polarised): 1.7 min on 4 vCPUs (Intel Xeon).", "Together these used 8.0 vCPU-minutes."]}}